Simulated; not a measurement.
{"formula": "Sc2ZrZn2", "space_group": "P4/mbm", "property": "plasma frequency and Fermi velocity", "method": {"name": "r²SCAN", "program": "The DFT code and BoltzTraP2 26.3.1", "known_error": "In our tests on 28 metals, its plasma frequencies missed the measured ones by 13% in the median and were mostly too high, most of all in the magnets Fe and FeSn, at 1.7 and 2.6 times the measured."}, "notes": ["BoltzTraP2 interpolated the bands from 273 irreducible k-points. The sums over the Fermi surface are at 300 K, without spin–orbit coupling. The plasma frequency is Drude's, unscreened. All electrons are taken to have one mean free path λ, which isn't calculated. Correlations that make electrons heavier are left out.", "These are the figures of the magnetic order that is given, and can change much with that order.", "The remaining notes are on the crystal's structure and ground state.", "r²SCAN can give a metal moments that are too large, or that the real one lacks, and can choose the wrong order."], "caution": "The crystal's structure or ground state is in some doubt; see the notes after the results.", "values": {"plasma_frequency_eV": 2.63, "rms_fermi_velocity_1e5_m_per_s": 2.67, "resistivity_times_mean_free_path_1e-16_ohm_m2": 21.1, "lowest_plasma_frequency_eV": 2.1, "highest_plasma_frequency_eV": 3.45, "resistivity_times_mean_free_path_along_best_axis_1e-16_ohm_m2": 13.2, "resistivity_times_mean_free_path_along_worst_axis_1e-16_ohm_m2": 30.0, "spin_polarisation_of_current_percent": 17}, "structure": {"cell": {"a": 7.726, "c": 3.339}, "sites": [["Sc", "4g", 0.1739, 0.6739, 0], ["Zr", "2b", 0, 0, 0.5], ["Zn", "4h", 0.376, 0.876, 0.5]], "relaxed_in": "r²SCAN", "starting_structure": "a calculated one from the Alexandria database"}, "ground_state": {"method": "r²SCAN", "program": "dft", "energy_above_hull_meV_per_atom": 94, "magnetic_order": "ferromagnetic", "kind_of_order_is_decided_in_this_method": false}, "notes_on_the_results": {"notes": ["The plasma frequency is 2.10 eV in the ab plane and 3.45 along c, with a root mean square of 2.63.", "The resistivity times λ is 30.0 × 10⁻¹⁶ Ω m² in the ab plane and 13.2 along c, with a harmonic mean of 21.1.", "The mean plasma frequency is 2.01 eV for the majority spin and 1.70 eV for the minority spin, which add in squares. In these sums the two spins have 0.51 and 0.23 states per eV and atom, with root-mean-square velocities of 2.45 and 3.11 × 10⁵ m/s. With one relaxation time, the current's spin polarisation is 17%, in favour of the majority spin.", "The remaining notes are on the crystal's structure and ground state.", "The magnetic order is undecided, since the lowest states are too close to rank with confidence."]}, "run_times": {"this_property": ["r²SCAN single point with band energies, 5 runs (10 atoms, 512 k-points, spin-polarised): from 21 s (bands at 48 k-points) to 77 s (bands at 320 k-points) on 16 vCPUs (Intel Xeon), summing to 3.3 min.", "BoltzTraP2, band interpolation and Boltzmann transport, 3 runs (10 atoms, 26 bands): from 6 s (48 irreducible k-points) to 6 s (273 irreducible k-points) on 4 vCPUs (AMD EPYC), summing to 18 s.", "Together these used 55 vCPU-minutes."]}}